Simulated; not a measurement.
{"step": "MoO2(NH)Br2* → MoO2Br2* + NH*", "face": "β-Mo₂N(001)", "about": "Part of a network of reactions for the thermal atomic layer deposition of Mo2N on itself. The slab was cut from the crystal at rev-vdW-DF2's lattice (a = 4.244, c = 7.987 Å), and is 10.3 Å thick, with its lowest 67% of atoms held and Mo and N outermost. In rev-vdW-DF2 it had the lowest surface energy of 12 endings with the film's own formula, of 8 low-index faces that aren't polar, each in its smallest cell. In rev-vdW-DF2's tests of this slab with Cl, CO and an adatom, a finer k-mesh than the energies' moved an energy of adsorption by up to 0.03 eV (1.3%), a wider cell (where the site was the same) by 0.01 eV (0.4%), and more held layers by 0.01 eV (0.6%), where the percentages are of those energies' mean size. In rev-vdW-DF2 3.5% of the bulk crystal's phonon modes are imaginary, down to 125i cm⁻¹, so it may distort, though this slab didn't. By that functional's static energies this ending would take up more N wherever the film is stable, so a lone fragment here binds to a face that would probably be partly covered. Vibrations are taken on a rigid slab, so by the reduced mass the stretch of a bond to one of its N, other than H's, can be a quarter or more too low. The film is taken to be this form of the crystal, though it may grow in another, or be amorphous.", "method": "Plane-wave PAW DFT in our DFT code. rev-vdW-DF2 made the structures and vibrations, from starts that learned potentials proposed, and r²SCAN+rVV10, optB88-vdW and RPBE are single points on those structures. optB88-vdW is close kin to rev-vdW-DF2, so their agreement shows little, and RPBE has no dispersion, so it binds large fragments too weakly. A star marks what is adsorbed. Each fragment is alone in its cell on a clean face, where a film that grows is crowded and rough. Energies are electronic, with no zero-point energy unless they say so. The slab is Mo72N36, with its lowest 72 atoms held, in a cell of 1.08 nm² by 27.5 Å, with a dipole correction. Its k-mesh is 2×2 shifted for structures and 3×3 shifted for energies, which are extrapolated from a Gaussian smearing of 0.2 eV. Each energy had a search for lower electronic states. rev-vdW-DF2's also tested for a magnet, and the other methods have spin only where it found one. Wavenumbers are with the slab held still, so by the reduced mass the stretch of a bond to one of its atoms is too low, by up to about half where that atom is much the lighter. Reactants and products are each at their lowest found, and apart, from runs that aren't among those timed here. For a metal complex that any cycle doses, a whole silane, H2, O2, O3 and N2O, that is only among the forms in which it lands from the gas. Atoms count as bonded within 1.22 times the sum of their covalent radii plus 0.1 Å, and hollows of different stacking aren't told apart.", "search": "The learned potential PET-MAD began 36 scans and 80 guesses with the bonds half made, and refined the lowest, which it also tried at 24 other places. Another learned potential climbed from 32 copies of the lowest tops. DFT tried 2 of the lowest paths, and a lower one may exist. Moves between sites and conformers are taken to be faster than the step. One calculator jumped between all these structures, which is the likely cause of any warning on its trajectory's energy.", "known_errors": ["Against 15 barriers of small molecules on Ru, Rh, Ir and NiAl, derived from measurements (three are those of functionals that match molecular beams, one of them RPBE), the mean absolute error was 0.41 eV (46% of the mean size) in rev-vdW-DF2, 0.50 (55%) in r²SCAN+rVV10, 0.35 (39%) in optB88-vdW and 0.16 (18%) in RPBE. On average rev-vdW-DF2 put the 7 from the gas 0.56 eV (77%) too low, the 5 splittings on the surface 0.29 eV (31%) too low and the 3 recombinations 0.28 eV (22%) too high. In rev-vdW-DF2, 29 differences between them of over 0.2 eV (0.87 on average) were 58% off, and 86% had the right sign. So rev-vdW-DF2 missed our pass mark (0.2 eV and 25%, with differences under 50% off and 85% right in sign). RPBE met it. Trends between faces are barely tested. No measured case had a halogen, a precursor or a large ligand, or was on Mo or a silicide.", "In all 26 whole reactions that were checked against tabulated enthalpies (of metal halides, carbonyls and RuO₄), all four methods put the way from the gaseous precursor to the film too far uphill, by a mean 1.6 to 1.9 eV a molecule (47% to 57% of the mean size). Their spread doesn't show this error, and how it's shared among the steps is unknown.", "A random 162 steps were searched again on PET-MAD alone, about three times as hard and from another seed. In rev-vdW-DF2 its top was over 0.1 eV lower (about 14% of a typical barrier) in 24, and that much higher in 11. Only 10 of the lower ones were converged saddles that lead to the products, and those were at most 0.5 eV lower.", "As a test of the program alone, VASP made r²SCAN+rVV10 single points on the same structures for 1099 steps of smaller fragments without spin. Its barriers differed from our DFT code's by a mean 0.004 eV (0.6% of their mean size), and by at most 0.03."], "outcome": "The top is a saddle that was converged on DFT's forces, with a negative curvature along its mode. DFT relaxations from its two sides gave the structures before and after it. Those could stop at 0.05 eV/Å, so either may be a shelf and no true minimum.", "top_above_the_reactants_eV": {"rev-vdW-DF2": 1.3, "r²SCAN+rVV10": 1.36, "optB88-vdW": 1.29, "RPBE": 1.26, "range": "0.10 eV, 8% of their mean size (0.07 eV without RPBE)"}, "reaction_energy_eV": {"rev-vdW-DF2": -1.42, "r²SCAN+rVV10": -1.38, "optB88-vdW": -1.34, "RPBE": -1.05, "range": "0.37 eV, 29% of their mean size (0.08 eV without RPBE)", "signs": "agree"}, "rates": {"about": "By transition-state theory, at kT/h over the highest in free energy of the top and the two sides, with no tunnelling, diffusion or count of equivalent paths. Where two fragments meet, a constant is per site, and is to be multiplied by both coverages. The adsorbate's atoms vibrate harmonically on a rigid slab, with imaginary modes and those under 50 cm⁻¹ raised to that, which understates the entropy of what is loosely bound.", "°C": [200, 300, 400], "forward": {"rev-vdW-DF2_zero_point_change_to_the_top_eV": -0.05, "rev-vdW-DF2_prefactor_over_the_top_at_300_°C_per_s": "1.3e+13", "log10_rate_constant_per_s": {"rev-vdW-DF2": [-0.3, 2.1, 3.8], "r²SCAN+rVV10": [-0.9, 1.6, 3.4], "optB88-vdW": [-0.2, 2.2, 3.8], "RPBE": [0.2, 2.5, 4.1], "range": [1.1, 0.9, 0.7], "range_without_RPBE": [0.7, 0.6, 0.4]}}, "backward": {"rev-vdW-DF2_zero_point_change_to_the_top_eV": -0.05, "rev-vdW-DF2_prefactor_over_the_top_at_300_°C_per_s": "6.4e+13", "log10_rate_constant_per_s": {"rev-vdW-DF2": [-14.7, -9.7, -6.1], "r²SCAN+rVV10": [-14.9, -9.8, -6.3], "optB88-vdW": [-13.8, -8.9, -5.5], "RPBE": [-10.4, -6.1, -3.1], "range": [4.5, 3.7, 3.2], "range_without_RPBE": [1.1, 0.9, 0.8]}}}, "in_rev-vdW-DF2": {"apart": {"MoO2(NH)Br2*": "Mo to 4 Mo; Br to 1 Mo; N to 1 Mo; O to 1 Mo (×2)", "MoO2Br2*": "Mo to 4 Mo; Br to 1 Mo (×2); O to 1 Mo (×2)", "NH*": "N to 4 Mo"}, "along_the_path": {"before": {"eV_against_the_top_on_the_structures_mesh": -1.25, "parting_Mo1–N4_Å": 1.93, "bonded": "Mo to 4 Mo; Br to 1 Mo; N to 1 Mo; O to 1 Mo (×2)"}, "top": {"eV_against_the_top_on_the_structures_mesh": 0.0, "parting_Mo1–N4_Å": 3.76, "bonded": "Mo to 4 Mo; Br to 1 Mo; N to 1 Mo; O to 1 Mo (×2)"}, "after": {"eV_against_the_top_on_the_structures_mesh": -1.04, "parting_Mo1–N4_Å": 5.14, "bonded": "Mo to 3 Mo; Br to 1 Mo; N to 4 Mo; O to 1 Mo (×2)"}}, "at_the_top": {"bonds_to_the_slab_Å": {"Mo1–Mo(s)": [2.69, 2.98, 3.0, 3.44], "Br3–Mo(s)": [2.6], "N4–Mo(s)": [1.8], "O6–Mo(s)": [2.01], "O7–Mo(s)": [2.03]}, "own_bonds_Å": {"Mo1–Br2": 2.52, "Mo1–Br3": 2.56, "N4–H5": 1.02, "Mo1–O6": 1.84, "Mo1–O7": 1.83}, "bader_charge_e": -1.9, "bader_charges_e": {"Mo1": 1.62, "Br2": -0.46, "Br3": -0.43, "N4": -1.11, "H5": 0.41, "O6": -0.97, "O7": -0.97}, "work_function_eV": {"clean": 4.15, "with_it": 5.23}, "d_band_centre_of_the_bonded_atoms_when_clean_eV": -0.3, "largest_move_of_a_slab_atom_Å": 0.28, "wavenumbers_cm-1": "98i 26 34 58 93 103 111 145 180 198 214 230 241 414 417 441 533 625 668 743 3455", "structure_Å": "Mo1 0.00 0.00 1.90; Br2 0.13 -0.09 4.41; Br3 -1.77 1.81 2.23; N4 2.80 -2.46 1.46; H5 3.14 -2.82 2.35; O6 1.67 0.75 1.72; O7 -0.78 -1.65 1.75; Mo(s) -1.09 -1.79 -0.25; Mo(s) 1.77 1.03 -0.27; Mo(s) -1.18 1.15 -0.22; Mo(s) 1.96 -2.01 -0.08"}}, "run_times": ["a search for a fragment's poses with the learned potential PET-MAD (115 atoms): 1,763 s on 16 vCPUs (AMD EPYC).", "a search for a step's saddles with the learned potential PET-MAD (115 atoms): 5,001 s on 16 vCPUs (AMD EPYC).", "rev-vdW-DF2 search for a saddle and its ends in our DFT code, with the learned potential PET-MAD choosing the steps (115 atoms): 5,535 s on 16 vCPUs (AMD EPYC).", "rev-vdW-DF2 relaxation of a slab in our DFT code (108 atoms): 56 s on 16 vCPUs (AMD EPYC).", "rev-vdW-DF2 single point on a slab in our DFT code, with a search for lower electronic states, 3 runs (108 to 115 atoms): 31 to 1,487 s each on 16 vCPUs (AMD EPYC, Intel Xeon).", "r²SCAN+rVV10 single point on a slab in our DFT code, with a search for lower electronic states, 2 runs (108 to 115 atoms): 227 to 745 s each on 16 vCPUs (AMD EPYC, Intel Xeon).", "optB88-vdW single point on a slab in our DFT code, with a search for lower electronic states, 2 runs (108 to 115 atoms): 83 to 95 s each on 16 vCPUs (AMD EPYC, Intel Xeon).", "RPBE single point on a slab in our DFT code, with a search for lower electronic states, 2 runs (108 to 115 atoms): 122 to 141 s each on 16 vCPUs (Intel Xeon).", "searches for saddles and their ends with a learned potential, and not DFT (115 atoms): 46 s on one shared H100.", "rev-vdW-DF2 force constants of an adsorbate by finite differences in our DFT code, 2 runs (115 atoms): 681 to 1,165 s each on 16 vCPUs (Intel Xeon)."]}